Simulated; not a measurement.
{"molecule": "MoO2(NEt2)", "what": "How (diethylamido)dioxomolybdenum ionises, takes up an electron and breaks into ions, in the gas", "formula": "C4H10MoNO2", "ligands": {"NEt2": "diethylamido"}, "about": "Each species is calculated as one molecule in vacuum, in its lowest form found. Molecules are chosen to fill series, and some have never been made.", "series": ["The ions of MoO2X, in the gas", "Ions by the loss of O from MoO2X, in the gas", "Ions by the loss of X from MoO2X, in the gas"], "method": {"program": "PySCF 2.15.1, with density fitting. Our own code converges most of its orbitals, by direct minimisation, moves the atoms, and does some of its sums in a faster order.", "structures": "Relaxed in ωB97X-D3(BJ) and def2-TZVP (def2-SVP on C and H past 12 atoms), with core potentials beyond Kr, and with diffuse s and p functions for an anion. Differences of its forces gave the harmonic vibrations. Hirshfeld's charges and spins rest on spherical, spin-restricted Hartree–Fock atoms in their ground configurations, with fractional fillings.", "search": "A neutral's shapes, conformers and spins were searched with the learned potential OrbMol-v2, and then with DFT. Each ion was relaxed in its likely spins, first in def2-SVP, from the neutral's structure, from forms that the potential proposed and, with up to 8 atoms, from stretched and bent ones. It's the lowest form that any start reached, even if its bonds changed. Other isomers weren't searched for, and may lie lower.", "energies": "Differences of single points on those structures, with all electrons and scalar relativity (X2C), in x2c-TZVPPall with diffuse s, p and d functions (on H, x2c-TZVPall with a diffuse s). Each electronic state is the lowest found in ωB97X-D3(BJ), and the other methods start from it. Open shells are unrestricted, and so is a singlet where that was found to lower it. The main method is ωB97M-V, whose VV10 term is added after convergence, and B2GP-PLYP is a double hybrid. Each species has the spin that is lowest in ωB97M-V, unless all three other functionals put another lower. PBE0, and r²SCAN more so, tend to spread a hole or an extra electron too widely, which makes such ions too stable. An anion counts only if it holds its electron, in ωB97M-V and at its own structure, since the energy of one that doesn't depends on the basis.", "shared_terms": "Every method's value includes the same spin–orbit shift, from two-component X2C with Boettger's screening, in a split-valence basis, with 30% exact and 70% non-collinear Slater exchange, whose spin part is scaled where a transition metal's spin would otherwise change. In tests that scaling itself lowered a state by up to 0.14 eV (2% of an ionisation energy), and which states had it isn't recorded. The shift can also miss much of a degenerate level's lowering, which matters most in small radicals of heavy metals. Adiabatic values and thresholds are for 0 K, with the same unscaled zero-point energies. Vertical ones have none. An affinity is positive where the anion lies below the neutral.", "neutrals_whose_search_was_refined_in_PBE0-D3(BJ)_in_dft": ["MoO2(NEt2)", "MoO2", "NEt2"]}, "checks_against_measurements": ["On 24 measured vertical ionisation energies of transition metals' compounds (d⁰ and d¹⁰ halides and oxides, metallocenes and two carbonyls), ωB97M-V is off by a mean of 0.22 eV (2.3%), which passes the limit of 5% that was set beforehand, as do its trends. It had no case like this one, so this counts as unchecked.", "On 23 measured adiabatic ionisation energies of transition metals' compounds (small oxides, carbonyls, Cp compounds and three monofluorides), ωB97M-V is off by a mean of 0.22 eV (2.9%), which passes the limit of 5% that was set beforehand, as do its trends. It had no case like this one, so this counts as unchecked.", "On 36 measured adiabatic electron affinities of transition metals' compounds (mostly oxides and carbonyls, with only two halides), ωB97M-V is off by a mean of 0.20 eV (9.8%), which passes the limit of 12% that was set beforehand, as do its trends. It had no case like this one, so this counts as unchecked.", "On 14 measured vertical detachment energies (two thirds of them of metal halides' closed-shell anions), ωB97M-V is off by a mean of 0.13 eV (2.7%), but that is too few to judge. It gave no value for 1 more. Its mean signed error is -2.0%, and its largest is 0.22 eV. Its differences between related molecules are 17% off, and 5 of the 5 that are clearly not zero have the right sign. The other methods' mean errors are PBE0-D3(BJ) 11.1% on 14, r²SCAN-D4 15.0% on 14, B2GP-PLYP-D3(BJ) 5.4% on 14, CCSD(T) 1.2% on 14.", "On 16 measured thresholds of dissociative ionisation (of halomethanes, three hydrides and three carbonyls), ωB97M-V is off by a mean of 0.25 eV (2.1%), which passes the limit of 3% that was set beforehand, as do its trends. It had no case like this one, so this counts as unchecked.", "Vertical affinities and the other thresholds have no check of their own."], "check_of_the_search": "120 of these molecules, of up to 25 atoms, were drawn at random and calculated again from other starts, with twice the search. Of 63 main-group ones, 59 kept their ionisation energies and adiabatic affinity within 0.05 eV (about 0.5% of an ionisation energy), and in 1 a value changed by over 0.2 eV or only one search found the ion. Of 57 with a transition metal, 54 kept their ionisation energies and adiabatic affinity within 0.05 eV (about 0.5% of an ionisation energy), and in none a value changed by over 0.2 eV or only one search found the ion.", "check_in_a_second_code": "Psi4 1.11 repeated ωB97M-V's single points for 56 small molecules drawn at random, from its own first guess and with no search for the electronic state. Of 99 adiabatic ionisation energies and affinities, 88 agree within 0.02 eV (about 0.2% of an ionisation energy, or 1% of an affinity), and 9 differ by over 0.1 eV. In 8 of those Psi4's total energies are the higher, as they would be if it stopped in a higher state. The median difference is 0.3 meV. ", "doubts": ["Some of these results are doubtful; see the notes after them."], "ionisation": {"vertical_ionisation_energy": {"eV": {"ωB97M-V": 8.24, "PBE0-D3(BJ)": 8.15, "r²SCAN-D4": 8.01, "B2GP-PLYP-D3(BJ)": 7.81}, "agreement": "They agree on its sign, and span 0.43 eV (5% of ωB97M-V's).", "of_which_eV": {"spin–orbit": 0.0}}, "adiabatic_ionisation_energy": {"eV": {"ωB97M-V": 7.93, "PBE0-D3(BJ)": 7.79, "r²SCAN-D4": 7.66, "B2GP-PLYP-D3(BJ)": 7.48}, "agreement": "They agree on its sign, and span 0.45 eV (6% of ωB97M-V's).", "of_which_eV": {"zero-point": 0.01, "spin–orbit": 0.0}}, "the_ion's_relaxation_from_the_neutral's_structure_in_ωB97M-V_eV": -0.32, "the_orbital_that_is_emptied_in_ωB97M-V": {"percent_on": {"Mo 4d": 59, "Mo 5s": 19, "O 2p": 16, "beyond the free atoms' filled and partly filled shells": 5}, "rms_radius_Å": 1.4, "without_that_electron_it_is_a": "singlet"}}, "attachment": {"vertical_electron_affinity": {"eV": {"ωB97M-V": 1.45, "PBE0-D3(BJ)": 1.23, "r²SCAN-D4": 1.13, "B2GP-PLYP-D3(BJ)": 1.23}, "agreement": "They agree on its sign, and span 0.32 eV (22% of ωB97M-V's).", "of_which_eV": {"spin–orbit": 0.0}}, "adiabatic_electron_affinity": {"eV": {"ωB97M-V": 1.63, "PBE0-D3(BJ)": 1.4, "r²SCAN-D4": 1.35, "B2GP-PLYP-D3(BJ)": 1.44}, "agreement": "They agree on its sign, and span 0.28 eV (17% of ωB97M-V's).", "of_which_eV": {"zero-point": 0.04, "spin–orbit": 0.0}}, "anion's_vertical_detachment_energy": {"eV": {"ωB97M-V": 1.7, "PBE0-D3(BJ)": 1.46, "r²SCAN-D4": 1.34, "B2GP-PLYP-D3(BJ)": 1.44}, "agreement": "They agree on its sign, and span 0.36 eV (21% of ωB97M-V's).", "of_which_eV": {"spin–orbit": 0.0}}, "the_ion's_relaxation_from_the_neutral's_structure_in_ωB97M-V_eV": -0.15, "the_extra_electron's_orbital_in_the_relaxed_anion_in_ωB97M-V": {"percent_on": {"Mo 4d": 63, "Mo 5s": 25, "O 2p": 9}, "rms_radius_Å": 1.6, "without_that_electron_it_is_a": "doublet"}}, "breaking": {"a_threshold_is": "The least energy that an electron has to bring, for two parts at rest in their lowest forms. An ion can appear later than that, since no barrier or rate of breaking is calculated, and attachment happens only at the molecule's resonances, which aren't calculated either. A negative threshold means that the step gives out energy. To break a bond into neutrals or an ion pair, an electron usually has to excite the molecule first, which can take several eV more than the energy given. Only the breaks that are listed were calculated, and another, such as one within a ligand or the loss of H2 or HX, may need less.", "breaks": [{"parts": [{"species": "MoO(NEt2)", "name": "(diethylamido)oxomolybdenum", "spins": {"MoO(NEt2)": "quartet", "MoO(NEt2)⁺": "triplet", "MoO(NEt2)⁻": "triplet"}, "in_ωB97M-V_eV": {"adiabatic ionisation energy, to MoO(NEt2)⁺ (rearranged)": 6.64, "adiabatic electron affinity": 0.85}, "notes": ["MoO(NEt2)⁺ has 1 new Mo–C contact at a bonding distance (2.55 Å).", "In the search's def2-SVP, the lowest form with the neutral's bonds is a quintet 1.5 eV higher, which may not be a minimum."]}, {"species": "O", "name": "oxygen atom", "spins": {"O": "triplet", "O⁺": "quartet", "O⁻": "doublet"}, "in_ωB97M-V_eV": {"adiabatic ionisation energy": 13.79, "adiabatic electron affinity": 1.47}}], "thresholds": [{"bond dissociation energy at 0 K": "MoO2(NEt2) → MoO(NEt2) + O", "eV": {"ωB97M-V": 6.49, "PBE0-D3(BJ)": 6.41, "r²SCAN-D4": 6.8, "B2GP-PLYP-D3(BJ)": 6.87}, "agreement": "They agree on its sign, and span 0.46 eV (7% of ωB97M-V's).", "of_which_eV": {"zero-point": -0.11, "spin–orbit": 0.0}}, {"dissociative ionisation": "e⁻ + MoO2(NEt2) → MoO(NEt2)⁺ (rearranged) + O + 2 e⁻", "eV": {"ωB97M-V": 13.13, "PBE0-D3(BJ)": 13.11, "r²SCAN-D4": 13.57, "B2GP-PLYP-D3(BJ)": 13.47}, "agreement": "They agree on its sign, and span 0.46 eV (4% of ωB97M-V's).", "of_which_eV": {"zero-point": -0.11, "spin–orbit": 0.0}, "dissociation_energy_of_MoO2(NEt2)⁺_into_these_in_ωB97M-V_eV": 5.19}, {"dissociative ionisation": "e⁻ + MoO2(NEt2) → MoO(NEt2) + O⁺ + 2 e⁻", "eV": {"ωB97M-V": 20.27, "PBE0-D3(BJ)": 20.24, "r²SCAN-D4": 20.48, "B2GP-PLYP-D3(BJ)": 20.52}, "agreement": "They agree on its sign, and span 0.28 eV (1% of ωB97M-V's).", "of_which_eV": {"zero-point": -0.11, "spin–orbit": 0.0}, "dissociation_energy_of_MoO2(NEt2)⁺_into_these_in_ωB97M-V_eV": 12.34}, {"dissociative attachment": "e⁻ + MoO2(NEt2) → MoO(NEt2)⁻ + O", "eV": {"ωB97M-V": 5.64, "PBE0-D3(BJ)": 5.81, "r²SCAN-D4": 6.22, "B2GP-PLYP-D3(BJ)": 6.16}, "agreement": "They agree on its sign, and span 0.58 eV (10% of ωB97M-V's).", "of_which_eV": {"zero-point": -0.15, "spin–orbit": 0.0}, "dissociation_energy_of_MoO2(NEt2)⁻_into_these_in_ωB97M-V_eV": 7.27}, {"dissociative attachment": "e⁻ + MoO2(NEt2) → MoO(NEt2) + O⁻", "eV": {"ωB97M-V": 5.02, "PBE0-D3(BJ)": 5.04, "r²SCAN-D4": 5.31, "B2GP-PLYP-D3(BJ)": 5.49}, "agreement": "They agree on its sign, and span 0.47 eV (9% of ωB97M-V's).", "of_which_eV": {"zero-point": -0.11, "spin–orbit": 0.0}, "dissociation_energy_of_MoO2(NEt2)⁻_into_these_in_ωB97M-V_eV": 6.65}, {"ion pair": "e⁻ + MoO2(NEt2) → MoO(NEt2)⁺ (rearranged) + O⁻ + e⁻", "eV": {"ωB97M-V": 11.66, "PBE0-D3(BJ)": 11.74, "r²SCAN-D4": 12.08, "B2GP-PLYP-D3(BJ)": 12.09}, "agreement": "They agree on its sign, and span 0.43 eV (4% of ωB97M-V's).", "of_which_eV": {"zero-point": -0.11, "spin–orbit": 0.0}}]}, {"parts": [{"species": "MoO2", "name": "molybdenum dioxide", "spins": {"MoO2": "triplet", "MoO2⁺": "doublet", "MoO2⁻": "quartet"}, "in_ωB97M-V_eV": {"adiabatic ionisation energy": 8.63, "adiabatic electron affinity": 2.09}}, {"species": "NEt2", "name": "diethylaminyl radical", "spins": {"NEt2": "doublet", "NEt2⁺": "singlet", "NEt2⁻": "singlet"}, "in_ωB97M-V_eV": {"adiabatic ionisation energy, to NEt2⁺ (rearranged)": 5.09, "adiabatic electron affinity": 0.66}, "notes": ["NEt2⁺ has 1 stretched or broken C–H bond (1.97 Å) and 1 new N–H contact at a bonding distance (1.02 Å).", "In the search's def2-SVP, the lowest form with the neutral's bonds is a triplet 3.6 eV higher, which may not be a minimum."]}], "thresholds": [{"bond dissociation energy at 0 K": "MoO2(NEt2) → MoO2 + NEt2", "eV": {"ωB97M-V": 3.82, "PBE0-D3(BJ)": 3.79, "r²SCAN-D4": 3.77, "B2GP-PLYP-D3(BJ)": 4.04}, "agreement": "They agree on its sign, and span 0.27 eV (7% of ωB97M-V's).", "of_which_eV": {"zero-point": -0.15, "spin–orbit": 0.0}}, {"dissociative ionisation": "e⁻ + MoO2(NEt2) → MoO2⁺ + NEt2 + 2 e⁻", "eV": {"ωB97M-V": 12.45, "PBE0-D3(BJ)": 12.48, "r²SCAN-D4": 12.42, "B2GP-PLYP-D3(BJ)": 12.64}, "agreement": "They agree on its sign, and span 0.22 eV (2% of ωB97M-V's).", "of_which_eV": {"zero-point": -0.14, "spin–orbit": 0.0}, "dissociation_energy_of_MoO2(NEt2)⁺_into_these_in_ωB97M-V_eV": 4.52}, {"dissociative ionisation": "e⁻ + MoO2(NEt2) → MoO2 + NEt2⁺ (rearranged) + 2 e⁻", "eV": {"ωB97M-V": 8.91, "PBE0-D3(BJ)": 8.96, "r²SCAN-D4": 9.03, "B2GP-PLYP-D3(BJ)": 9.1}, "agreement": "They agree on its sign, and span 0.19 eV (2% of ωB97M-V's).", "of_which_eV": {"zero-point": -0.03, "spin–orbit": 0.0}, "dissociation_energy_of_MoO2(NEt2)⁺_into_these_in_ωB97M-V_eV": 0.98}, {"dissociative attachment": "e⁻ + MoO2(NEt2) → MoO2⁻ + NEt2", "eV": {"ωB97M-V": 1.73, "PBE0-D3(BJ)": 1.74, "r²SCAN-D4": 1.81, "B2GP-PLYP-D3(BJ)": 2.17}, "agreement": "They agree on its sign, and span 0.44 eV (25% of ωB97M-V's).", "of_which_eV": {"zero-point": -0.17, "spin–orbit": 0.0}, "dissociation_energy_of_MoO2(NEt2)⁻_into_these_in_ωB97M-V_eV": 3.37}, {"dissociative attachment": "e⁻ + MoO2(NEt2) → MoO2 + NEt2⁻", "eV": {"ωB97M-V": 3.16, "PBE0-D3(BJ)": 3.21, "r²SCAN-D4": 3.17, "B2GP-PLYP-D3(BJ)": 3.37}, "agreement": "They agree on its sign, and span 0.21 eV (7% of ωB97M-V's).", "of_which_eV": {"zero-point": -0.24, "spin–orbit": 0.0}, "dissociation_energy_of_MoO2(NEt2)⁻_into_these_in_ωB97M-V_eV": 4.79}, {"ion pair": "e⁻ + MoO2(NEt2) → MoO2⁻ + NEt2⁺ (rearranged) + e⁻", "eV": {"ωB97M-V": 6.82, "PBE0-D3(BJ)": 6.91, "r²SCAN-D4": 7.07, "B2GP-PLYP-D3(BJ)": 7.23}, "agreement": "They agree on its sign, and span 0.41 eV (6% of ωB97M-V's).", "of_which_eV": {"zero-point": -0.04, "spin–orbit": 0.0}}]}], "notes": ["In ωB97M-V the lowest dissociative ionisation here is e⁻ + MoO2(NEt2) → MoO2 + NEt2⁺ (rearranged) + 2 e⁻, at 8.91 eV. It's the lowest in the other methods too.", "Of the thresholds given, the lowest whose ion keeps its own bonds is e⁻ + MoO2(NEt2) → MoO2⁺ + NEt2 + 2 e⁻, at 12.45 eV.", "In ωB97M-V the lowest dissociative attachment here is e⁻ + MoO2(NEt2) → MoO2⁻ + NEt2, at 1.73 eV. It's the lowest in the other methods too."]}, "structures": [{"species": "MoO2(NEt2)", "spin": "doublet", "⟨S²⟩_in_ωB97M-V": 0.76, "in_ωB97X-D3(BJ)": {"parts": [{"part": "Mo", "count": 1, "Hirshfeld_charge_e": 0.78, "Hirshfeld_spin": 0.96}, {"part": "O", "count": 2, "distances_Å": {"Mo–O": 1.689}, "Hirshfeld_charge_e": -0.4, "Hirshfeld_spin": 0.02}, {"part": "NEt2", "count": 1, "distances_Å": {"Mo–N": 1.924}, "Hirshfeld_charge_e": 0.02, "Hirshfeld_spin": 0.0}], "angles_degrees": {"N–Mo–O": [117, 122], "O–Mo–O": [117]}, "zero_point_energy_eV": 3.981, "atoms_Å": "Mo 0.000 0.000 0.000; O -0.979 -1.114 0.809; O -0.742 0.995 -1.147; C 3.034 -0.178 -2.377; C 2.624 0.591 -1.124; N 1.905 -0.231 -0.136; C 2.748 -1.220 0.535; C 2.032 -1.955 1.658; H 3.747 -0.986 -2.154; H 3.515 0.503 -3.096; H 2.149 -0.619 -2.863; H 1.975 1.433 -1.411; H 3.510 1.028 -0.629; H 3.631 -0.688 0.934; H 3.122 -1.947 -0.206; H 1.649 -1.250 2.413; H 2.729 -2.643 2.158; H 1.181 -2.542 1.283"}}, {"species": "MoO2(NEt2)⁺", "spin": "singlet", "spins_relaxed": ["singlet", "triplet"], "starts_relaxed": {"by the learned potential": 60, "by DFT": 5}, "in_ωB97X-D3(BJ)": {"parts": [{"part": "Mo", "count": 1, "Hirshfeld_charge_e": 1.14}, {"part": "O", "count": 1, "distances_Å": {"Mo–O": 1.667}, "Hirshfeld_charge_e": -0.28}, {"part": "O", "count": 1, "distances_Å": {"Mo–O": 1.654}, "Hirshfeld_charge_e": -0.25}, {"part": "NEt2", "count": 1, "distances_Å": {"Mo–N": 1.859}, "Hirshfeld_charge_e": 0.39}], "angles_degrees": {"N–Mo–O": [106, 107], "O–Mo–O": [110]}, "zero_point_energy_eV": 3.995, "atoms_Å": "Mo 0.000 0.000 0.000; O -0.474 -1.539 -0.429; O -0.704 1.110 -1.004; C 2.981 0.263 -2.498; C 2.591 0.974 -1.208; N 1.830 0.085 -0.313; C 2.518 -1.090 0.265; C 1.984 -1.343 1.674; H 3.636 -0.601 -2.311; H 3.528 0.965 -3.144; H 2.087 -0.079 -3.042; H 1.968 1.855 -1.413; H 3.479 1.311 -0.647; H 3.596 -0.873 0.299; H 2.363 -1.962 -0.394; H 2.210 -0.500 2.345; H 2.428 -2.251 2.108; H 0.891 -1.566 1.701"}}, {"species": "MoO2(NEt2)⁻", "spin": "singlet", "spins_relaxed": ["singlet", "triplet"], "electronic_energies_of_other_low_spins_over_this_one_eV": {"triplet": {"ωB97M-V": 0.33, "PBE0-D3(BJ)": 0.2, "r²SCAN-D4": 0.3, "B2GP-PLYP-D3(BJ)": 0.47}}, "starts_relaxed": {"by the learned potential": 60, "by DFT": 6}, "in_ωB97X-D3(BJ)": {"parts": [{"part": "Mo", "count": 1, "Hirshfeld_charge_e": 0.37}, {"part": "O", "count": 2, "distances_Å": {"Mo–O": 1.719}, "Hirshfeld_charge_e": -0.51}, {"part": "NEt2", "count": 1, "distances_Å": {"Mo–N": 1.987}, "Hirshfeld_charge_e": -0.35}], "angles_degrees": {"N–Mo–O": [121], "O–Mo–O": [118]}, "zero_point_energy_eV": 3.944, "atoms_Å": "Mo 0.000 0.000 0.000; O -0.711 0.954 -1.240; O -0.654 0.100 1.586; C 1.574 -0.501 -2.803; C 2.183 -1.338 -1.686; N 1.545 -1.187 -0.389; C 2.218 -2.036 0.580; C 1.647 -1.982 1.990; H 0.512 -0.748 -2.954; H 1.615 0.573 -2.565; H 2.121 -0.680 -3.744; H 2.152 -2.409 -1.984; H 3.261 -1.082 -1.593; H 3.295 -1.761 0.619; H 2.190 -3.088 0.222; H 0.588 -2.282 2.003; H 1.688 -0.962 2.400; H 2.219 -2.657 2.650"}}], "notes_on_the_results": {"doubts": ["In the reference determinant of B2GP-PLYP-D3(BJ), MoO(NEt2)⁻ is a mixture of spins (⟨S²⟩ is 2.20, against 2.00 for a pure triplet), which makes B2GP-PLYP-D3(BJ) less sure.", "In the reference determinant of B2GP-PLYP-D3(BJ), MoO2⁺ is a mixture of spins (⟨S²⟩ is 0.91, against 0.75 for a pure doublet), which makes B2GP-PLYP-D3(BJ) less sure."]}, "run_times": ["ωB97X-D3(BJ) relaxations of a neutral species, with its vibrations, and its single points in four functionals and with spin–orbit coupling, and its ions at that structure, its Hartree–Fock orbitals and its dipole in small fields, in PySCF, 2 runs (17 to 18 atoms): 1,968 to 2,074 s each on 8 vCPUs (AMD EPYC).", "search over the ions' shapes, conformers and spins, with the learned potential OrbMol-v2, 4 runs (3 to 18 atoms): 17 to 200 s each on 4 vCPUs (AMD EPYC).", "ωB97X-D3(BJ) relaxations of a cation, with its vibrations, and its single points in four functionals and with spin–orbit coupling, in PySCF, 2 runs (17 to 18 atoms): 1,118 to 1,762 s each on 8 vCPUs (AMD EPYC, Intel Xeon).", "ωB97X-D3(BJ) relaxations of an anion, with its vibrations, and its single points in four functionals and with spin–orbit coupling, in PySCF, 2 runs (17 to 18 atoms): 1,904 to 2,414 s each on 8 vCPUs (AMD EPYC, Intel Xeon).", "search over shapes, conformers and spins, with the learned potential OrbMol-v2 (17 atoms): 85 s on 4 vCPUs (AMD EPYC).", "ωB97X-D3(BJ) relaxations of a neutral species, with its vibrations, and its single points in four functionals and with spin–orbit coupling, and its ions at that structure, its Hartree–Fock orbitals and its dipole in small fields, in PySCF, 3 runs (1 to 15 atoms): 36 to 705 s each on 4 vCPUs (AMD EPYC).", "ωB97X-D3(BJ) relaxations of a cation, with its vibrations, and its single points in four functionals and with spin–orbit coupling, in PySCF, 3 runs (1 to 15 atoms): 7 to 371 s each on 4 vCPUs (AMD EPYC).", "ωB97X-D3(BJ) relaxations of an anion, with its vibrations, and its single points in four functionals and with spin–orbit coupling, in PySCF, 3 runs (1 to 15 atoms): 10 to 432 s each on 4 vCPUs (AMD EPYC)."]}